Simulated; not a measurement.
{"formula": "AgCu2HS2O10", "space_group": "C2/m", "property": "refractive index and optical absorption", "method": {"name": "r²SCAN by independent particles, moved to HSE06's gap, without excitons, local fields, phonons or spin–orbit coupling", "program": "dft"}, "notes": ["If this gap lies between the filled and the empty d levels of Ag and Cu, HSE06 may overstate it, since in pyrite it sets such levels over 1 eV farther apart than GW does (Zhang and Jiang, 2021, Front. Chem. 9, 747972). The onsets would then be too high, and the index too low.", "The onsets share the error of HSE06's gap. In our one test on a compound with trivalent Cu, Ag or Au, the mixed-valent AgO, HSE06's gap was a few tenths of an eV narrower than the measured one, though it often overstates other metals' gaps between d levels.", "Coordinates of k are in the reciprocal axes of the conventional cell.", "The remaining notes are on the crystal's structure and ground state.", "r²SCAN binds monovalent Cu in oxides too weakly against divalent Cu and the metal, by about 0.1 eV for each Cu atom in our test against measurement. So it makes Cu₂O unstable against CuO and Cu, though the real one is stable."], "caution": "Some of these results are doubtful; see the notes after them.", "values": {"refractive_index_at_long_wavelengths": 2.49, "electronic_permittivity": 6.19, "refractive_index_at_589_nm": 2.65, "refractive_index_at_589_nm_by_polarisation": {"at 18° from a": 2.54, "at 11° from c": 2.41, "along b": 3.13}, "birefringence_at_long_wavelengths": 0.729, "birefringence_at_589_nm": 0.718, "abbe_number": null, "onset_of_direct_absorption_at_1_per_μm_eV": 1.67, "onset_above_band_gap_eV": 0.22, "onset_of_direct_absorption_at_10_per_μm_eV": 1.73, "direct_absorption_at_589_nm_per_μm": 34, "efficiency_of_an_ideal_solar_cell_0.5_μm_thick_by_direct_absorption_percent": 24.9}, "structure": {"cell": {"a": 8.576, "b": 5.928, "c": 7.974, "beta": 118.81}, "sites": [["Ag", "2a", 0, 0, 0], ["Cu", "4f", 0.25, 0.25, 0.5], ["H", "2c", 0, 0, 0.5], ["S", "4i", 0.4261, 0, 0.2118], ["O", "4i", 0.1553, 0, 0.5482], ["O", "4i", 0.3056, 0, 1.0083], ["O", "4i", 0.3344, 0, 0.3261], ["O", "8j", 0.0429, 0.2914, 0.2597]], "relaxed_in": "r²SCAN", "starting_structure": "a calculated one from the Materials Project"}, "ground_state": {"method": "r²SCAN", "program": "dft", "energy_above_hull_meV_per_atom": 72, "magnetic_order": "none"}, "notes_on_the_results": {"notes": ["The shift to HSE06's gap, of 0.95 eV, is probably set by d or f levels. It would then be false for the other transitions, and this spectrum far from the real one.", "Every transition is moved up by 0.95 eV, which makes the least direct gap 1.65 eV, as in HSE06. The band gap in HSE06 is 1.45 eV, and without phonons nothing is absorbed between the two.", "The transition across r²SCAN's least direct gap, at a point near k = (0.4, 0, −0.43), is forbidden or nearly so: its Kane energy 2|p|²/m is under 0.01 eV. No transition at that point up to 3.0 eV higher has a mean Kane energy of 1 eV. But absorption is strong just above that gap, so the transition across the least direct gap doesn't describe the edge.", "The polarisations' onsets lie close together: their spread, from where one reaches 1 per μm to where all do, is 0.03 eV.", "Up to 9 eV, the mean ε₂, smoothed by 0.1 eV, has peaks of 8.6 at 2.0 eV, 4.8 at 3.1 eV, 4.4 at 3.8 eV and 1.5 at 5.5 eV.", "Light of 589 nm lies above the direct gap, so the index there is the real part of a complex one, which we haven't tested and which can change fast with the wavelength. The mean index doesn't rise from 656 nm to 486, where it is 3.23 and 2.12, so it has no Abbe number.", "Sunlight (AM1.5G) offers 30.9 mA/cm² above the band gap of 1.45 eV, of which a film 500 nm thick on a mirror, with no reflection at its front, absorbs 23.6 by direct transitions. With only the radiative loss of a perfect absorber with that gap, a film's efficiency would be 24.9%. That is as uncertain as the absorption near the edge.", "The shift exceeds the gap that it corrects, so the strength of the absorption near the edge is uncertain. Local fields, which are strong in a molecule or a molecular ion, would lower the index most along its bonds, and can halve the birefringence.", "In hindsight, the test on AgO probably shows no error of HSE06's.", "The remaining notes are on the crystal's structure and ground state.", "At its size, the gap in r²SCAN is typically 20 to 40% too narrow, by our tests, and can be under half the real one."], "on_the_method": {"known_error": "In our test on pyrite, in which so large a shift was set by d levels, this method put the edge of absorption over 1 eV too high."}}, "run_times": {"this_property": ["HSE06 single point with band energies (16 atoms, 100 k-points, bands at 6 k-points): 48 s on 16 vCPUs (Intel Xeon).", "r²SCAN single point with independent-particle optics (16 atoms, 180 k-points, 107 bands, k·p interpolation between the k-points): 88 s on 4 vCPUs (Intel Xeon).", "r²SCAN single point with independent-particle optics (16 atoms, 180 k-points, 1 k-point for the optics, 21 empty bands): 51 s on 4 vCPUs (Intel Xeon).", "Together these used 22 vCPU-minutes."]}}